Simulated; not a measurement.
{"formula": "Y2V2O7", "space_group": "Fd-3m", "property": "surface energy and band edges", "of": {"face": "(1 1 0)", "termination": "half a plane of O, with half a plane of YV at 0.32 Å, half a plane of O at 0.64 Å and YVO3 at 2.09 Å beneath it as cut"}, "method": {"name": "r²SCAN on a slab", "program": "dft"}, "notes": ["The cut isn't flat, but goes round some atoms.", "The cut breaks 11.3 Y–O (2.16 to 2.46 Å) and 8.5 V–O (1.94 Å) bonds per nm², for the two new faces together.", "The slab is bare and stoichiometric. A learned potential (PET-OMat) chose its cut and starting positions, from which r²SCAN relaxed it, with its middle held.", "The remaining notes are on the crystal's structure and ground state.", "r²SCAN can choose the wrong magnetic order, or give one to a crystal that really has none."], "caution": "Some of these results are doubtful; see the notes after them.", "values": {"surface_energy_J_per_m2": null, "ionisation_energy_eV": null, "electron_affinity_eV": null}, "structure": {"origin_choice": 2, "cell": {"a": 9.996}, "sites": [["Y", "16c", 0, 0, 0], ["V", "16d", 0.5, 0.5, 0.5], ["O", "8a", 0.125, 0.125, 0.125], ["O", "48f", 0.4204, 0.125, 0.125]], "relaxed_in": "r²SCAN", "starting_structure": "a calculated one from the Materials Project", "slab": {"atoms": 132, "thickness_A": 21.2, "surface_cell": {"a": 7.07, "b": 10.0, "gamma": 90.0}}}, "ground_state": {"method": "r²SCAN", "program": "dft", "energy_above_hull_meV_per_atom": 51, "magnetic_order": "antiferromagnetic", "kind_of_order_is_decided_in_this_method": false}, "notes_on_the_results": {"notes": ["More than 3.5 Å below the face, neighbouring atoms move 0.6 Å against each other as the slab relaxes, so it may no longer be a piece of this crystal. So its figures are unreliable, and none is given as a value.", "In r²SCAN+U (U = 1 eV on V) the crystal has a gap of 0.48 eV. Here it's relaxed and cut without the U, which our slabs keep only for closed shells, or for magnets with a clear gap. The slab's d or f electrons may still have settled in other orbitals than the crystal's, which isn't checked directly.", "The remaining notes are on the crystal's structure and ground state.", "Learned potentials relaxed some other structures of this formula and put them higher, and DFT didn't calculate them, so one may still be lower.", "The magnetic order is undecided, since the states that were compared may fill their orbitals differently.", "Without a U, the gap in r²SCAN of a compound with moments on an open d shell can be several times too narrow."], "on_the_method": {"known_error": "None applies, since it gives no value."}}, "run_times": {"this_property": ["The learned potential PET-OMat, first guess at the structure, which DFT may not use (44 atoms): 10 s on 4 vCPUs (AMD EPYC).", "The learned potential PET-OMat, screening and relaxations of candidate slabs, 7 runs: from 8 s (at most 96 atoms) to 8.4 min (at most 200 atoms, 3 faces) on 16 vCPUs, summing to 22 min.", "r²SCAN single point, with its SCF unconverged (132 atoms, 12 k-points, spin-polarised, cell with vacuum): 61 min on 16 vCPUs (AMD EPYC).", "r²SCAN single point, with its SCF unconverged, 6 runs (220 atoms, spin-polarised, cell with vacuum): from 2.2 h (9 k-points) to 5.6 h (8 k-points) on 32 vCPUs (AMD EPYC), summing to 20 h.", "r²SCAN single point, 3 runs (132 atoms, spin-polarised, cell with vacuum): from 64 min (40 k-points) to 2.3 h (12 k-points) on 32 vCPUs, summing to 5.7 h.", "r²SCAN single point, 7 runs (spin-polarised): from 3.1 min (44 atoms, 60 k-points) to 91 min (132 atoms, 8 k-points, cell with vacuum) on 16 vCPUs, summing to 2.9 h.", "r²SCAN relaxation in a fixed cell, with its SCF unconverged (88 atoms, 12 k-points, spin-polarised, cell with vacuum): 24 min on 16 vCPUs (Intel Xeon).", "r²SCAN relaxation in a fixed cell, 2 runs (spin-polarised, cell with vacuum): 3.2 h (88 atoms, 12 k-points, 7 steps) and 5.4 h (132 atoms, 24 k-points, 13 steps) on 32 vCPUs.", "r²SCAN relaxation in a fixed cell, 2 runs (132 atoms, spin-polarised, cell with vacuum): 5.5 h (12 k-points, 16 steps) and 7.4 h (8 k-points, 15 steps) on 16 vCPUs (AMD EPYC).", "r²SCAN single point with band energies, with its SCF unconverged (132 atoms, 48 k-points, bands at 14 k-points, spin-polarised, cell with vacuum): 3.2 h on 32 vCPUs (AMD EPYC).", "r²SCAN single point with band energies, out of memory (132 atoms, 48 k-points, bands at 14 k-points, spin-polarised, cell with vacuum): 17 s on 32 vCPUs (AMD EPYC).", "r²SCAN single point with band energies (132 atoms, 48 k-points, bands at 14 k-points, spin-polarised, cell with vacuum): 2.6 h on 32 vCPUs (AMD EPYC).", "r²SCAN single point with band energies, 2 runs (44 atoms, bands at 1 k-point, spin-polarised): 55 s (32 k-points) and 78 s (3×3×3 k-mesh) on 16 vCPUs (AMD EPYC).", "r²SCAN single point, out of memory, 3 runs (220 atoms, spin-polarised, cell with vacuum): from 2 s (9 k-points) to 4 s (8 k-points) on 32 vCPUs (AMD EPYC), summing to 10 s.", "r²SCAN relaxation in a fixed cell, unfinished (220 atoms, 8 k-points, spin-polarised, cell with vacuum): 20 h on 32 vCPUs (AMD EPYC).", "HSE06 single point with band energies (44 atoms, 3×3×3 k-mesh, bands at 1 k-point, spin-polarised): 3.5 min on 32 vCPUs (AMD EPYC).", "Together these used 2209 vCPU-hours.", "These runs were for 6 cuts of its faces together."]}}